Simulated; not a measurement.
{"formula": "La4AuN2", "space_group": "Cmcm", "property": "plasma frequency and Fermi velocity", "method": {"name": "r²SCAN", "program": "The DFT code and BoltzTraP2 26.3.1", "known_error": "In our tests on 28 metals, its plasma frequencies missed the measured ones by 13% in the median and were mostly too high, most of all in the magnets Fe and FeSn, at 1.7 and 2.6 times the measured."}, "notes": ["BoltzTraP2 interpolated the bands from 1056 irreducible k-points. The sums over the Fermi surface are at 300 K, without spin–orbit coupling. The plasma frequency is Drude's, unscreened. All electrons are taken to have one mean free path λ, which isn't calculated. Correlations that make electrons heavier are left out.", "These are the figures of the magnetic order that is given, and can change much with that order."], "structure": {"cell": {"a": 3.805, "b": 12.733, "c": 13.769}, "sites": [["La", "4a", 0, 0, 0], ["La", "4c", 0, 0.429, 0.25], ["La", "8f", 0, 0.2629, 0.6071], ["Au", "4c", 0, 0.1106, 0.25], ["N", "8f", 0, 0.3613, 0.05]], "relaxed_in": "r²SCAN", "starting_structure": "a calculated one from the Alexandria database"}, "values": {"plasma_frequency_eV": 1.77, "rms_fermi_velocity_1e5_m_per_s": 2.13, "resistivity_times_mean_free_path_1e-16_ohm_m2": 36.1, "lowest_plasma_frequency_eV": 1.16, "highest_plasma_frequency_eV": 2.34, "resistivity_times_mean_free_path_along_best_axis_1e-16_ohm_m2": 20.7, "resistivity_times_mean_free_path_along_worst_axis_1e-16_ohm_m2": 83.4}, "ground_state": {"method": "r²SCAN", "program": "dft", "energy_above_hull_meV_per_atom": 94, "magnetic_order": "antiferromagnetic"}, "notes_on_the_results": {"notes": ["The plasma frequency is 2.34 eV along a, 1.61 along c and 1.16 along b, with a root mean square of 1.77. On their own k-mesh, these sums have 0.63 states per eV and atom at the Fermi level.", "The resistivity times λ is 20.7 × 10⁻¹⁶ Ω m² along a, 43.9 along c and 83.4 along b, with a harmonic mean of 36.1.", "The remaining notes are on the crystal's structure and ground state.", "Each spin is spread over several atoms or lies between them. The spin density's absolute value adds up to 1.15 μB per formula unit, and the moments within atomic spheres, without their signs, to 0.25. The state that counts as parallel spins has a net moment of 0.77 μB per formula unit. DFT often gives a metal weak moments that the real one lacks, so this one's may not be real."]}, "run_times": {"this_property": ["r²SCAN single point with band energies, 13 runs (28 atoms, 162 k-points, spin-polarised): from 3.1 min (bands at 32 k-points) to 10 min (bands at 264 k-points) on 16 vCPUs (Intel Xeon), summing to 84 min.", "BoltzTraP2, band interpolation and Boltzmann transport, 5 runs (28 atoms): from 6 s (32 bands, 32 irreducible k-points) to 15 s (34 bands, 1,056 irreducible k-points) on 4 vCPUs, summing to 40 s.", "Together these used 22 vCPU-hours."]}}